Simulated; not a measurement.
{"formula": "Li2GeO3", "space_group": "Cmc2_1", "property": "the electronic and static permittivities, Born charges and optical vibrations at Γ", "method": {"name": "the dielectric response, starting from the crystal as relaxed in PBE", "program": "our DFT code", "run_in": "PBE", "as_run": ["Our DFT code calculated the response to a field and the vibrations at Γ by perturbation theory in PBE, for the relaxed crystal."], "by_quantity": ["birefringence: PBE, of the electrons alone, at long wavelengths; in size", "refractive index: PBE, of the electrons alone, at long wavelengths"], "in_general": "Perturbation theory gives the electronic permittivity and, except in most magnets, the Born charges. Where it can't take the ground state's functional, another stands in. Harmonic vibrations give the ions' part. Against measurements, r²SCAN's electronic permittivity was typically 5% off (HSE06's 2%), at worst 31% high or 66% low, and the top frequency 3%. Across 120 crystals, r²SCAN's static permittivity was typically 4% off below 20, and 21% above. Our DFT code gives the electrons' response and force constants. A repeat uses VASP. Our own scripts take slopes where runs give only forces or Berry phases, impose symmetry and sum rules, find the modes, and apply Gonze and Lee's formulas."}, "notes": ["Our DFT code calculated the response to a field and the vibrations at Γ by perturbation theory in PBE, for the relaxed crystal."], "structure": {"cell": {"a": 9.692, "b": 5.528, "c": 4.931}, "sites": [["Li", "8b", 0.1756, 0.1567, 0], ["Ge", "4a", 0, 0.3215, 0.4876], ["O", "4a", 0, 0.3649, 0.8585], ["O", "8b", 0.1535, 0.1817, 0.3954]], "relaxed_in": "PBE", "starting_structure": "a measured one from the Crystallography Open Database"}, "values": {"electronic_permittivity": 3.03, "static_permittivity": 7.0, "refractive_index": 1.741, "birefringence": 0.048, "lowest_optical_vibration_at_Γ_in_cm⁻¹": 150, "highest_vibration_at_Γ_without_the_longitudinal_shift_in_cm⁻¹": 765, "highest_vibration_at_Γ_with_the_longitudinal_shift_in_cm⁻¹": 853}, "notes_on_the_results": {"notes": ["Electronic permittivity ε∞, with the ions held: 2.97 along a, 2.98 along b and 3.14 along c, with a mean of 3.03. Well below the gap and above the vibrations, the mean gives a refractive index of 1.741, and the birefringence is 0.048.", "Born charges in e, as means over directions: Li +1.05, Ge +3.01 (principal values +2.71, +2.97 and +3.35), O1 −1.83 (principal values −2.79, −1.55 and −1.15), O2 −1.64 (principal values −2.03, −1.46 and −1.43). For a shift and a field along c they are +1.03, +3.34, −2.44 and −1.49.", "Static permittivity, with the ions free and the cell held: 6.33 along a, 6.55 along b and 8.21 along c, with a mean of 7.03. Of the 4.00 that the ions add to the mean, 0.72 comes from the vibration at 320 cm⁻¹ (kinetic energy 68% Li, 20% O and 13% Ge), 0.45 from that at 340 cm⁻¹ (88% Li and 11% O) and 0.45 from that at 461 cm⁻¹ (73% Li and 27% O). The lowest vibration that adds 0.1 or more is at 238 cm⁻¹ (84% O and 15% Li), and adds 0.14. The polar vibrations' mean frequency, weighted by what each adds and taken over inverse squares, is 378 cm⁻¹.", "Optical vibrations at Γ, without the longitudinal shift, run from 150 to 765 cm⁻¹, and number 33. The lowest one's kinetic energy is 62% Ge and 32% O, and the highest one's 91% O. With the field that a long polar wave brings, the highest frequency in any direction is 853 cm⁻¹, and that vibration's kinetic energy is 75% O and 19% Ge."]}, "run_times": {"this_calculation": ["Our DFT code, PBE DFPT Γ-point phonons, permittivity and Born charges with their ground state (12 atoms, 72 k-points, 288-point k-mesh for the field's response in a reduced basis): 3.0 min on 16 vCPUs (Intel Xeon)."]}}